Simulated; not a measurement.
{"formula": "RbGeBr2F", "space_group": "P2_1/m", "property": "effective masses", "method": {"name": "r²SCAN+rVV10 without spin–orbit coupling or phonons, as the bare bands' conductivity masses, averaged over each edge's carriers at 300 K", "program": "The DFT code and BoltzTraP2 26.3.1", "known_error": "In our tests against HSE06 with spin–orbit coupling, r²SCAN's mean masses were 8% off for the electrons of 12 semiconductors and 13% off for the holes of nine, which were mostly too light."}, "notes": ["A carrier's mass is the harmonic mean over directions.", "The distance to the next band is the least at one k-point, among the states within 0.1 eV of the edge.", "Coordinates of k are in the reciprocal axes of the conventional cell.", "The remaining notes are on the crystal's structure and ground state.", "The gap of a halide in r²SCAN+rVV10 is typically 25 to 35% too narrow, by our tests."], "values": {"electron_mass_mₑ": 0.69, "electron_masses_by_direction_mₑ": {"along b": 0.35, "at 6° from the normal to the ab plane": 1.1, "at 6° from a": 1.7}, "electron_density_of_states_mass_mₑ": 0.83, "effective_density_of_conduction_states_at_300_K_per_cm3": 1.9e+19, "conduction_bottom_at": "zone-boundary point k = (0, 0, 0.5)", "distance_to_the_next_conduction_band_eV": 0.55, "hole_mass_mₑ": 2.6, "hole_masses_by_direction_mₑ": {"at 7° from [101]": 1.8, "along b": 2.1, "at 15° from [10−1]": 11}, "hole_density_of_states_mass_mₑ": 6.7, "effective_density_of_valence_states_at_300_K_per_cm3": 4.3e+20, "valence_top_at": "near k = (0.5, 0.25, 0)", "distance_to_the_next_valence_band_eV": 0.0}, "structure": {"cell": {"a": 5.444, "b": 8.041, "c": 8.003, "beta": 109.45}, "sites": [["Rb", "2e", 0.1575, 0.25, 0.3136], ["Ge", "2e", 0.5023, 0.25, 0.9335], ["Br", "4f", 0.3509, 0.0166, 0.7056], ["F", "2e", 0.1998, 0.25, 0.9793]], "relaxed_in": "r²SCAN+rVV10", "starting_structure": "a calculated one, made by putting other elements into a structure from the Materials Project or the Crystallography Open Database and relaxing it with the learned potential PET-OMat"}, "ground_state": {"method": "r²SCAN+rVV10", "program": "dft", "energy_above_hull_meV_per_atom": 80, "magnetic_order": "none"}, "run_times": {"this_property": ["r²SCAN+rVV10 single point with band energies, 6 runs (10 atoms, 24 k-points): from 10 s (bands at 53 k-points) to 27 s (bands at 320 k-points) on 16 vCPUs (Intel Xeon), summing to 96 s.", "r²SCAN+rVV10 single point with band energies (10 atoms, 24 k-points, bands at 1 k-point): 8 s on 4 vCPUs (Intel Xeon).", "BoltzTraP2, band interpolation and Boltzmann transport (10 atoms, 4 bands, 812 irreducible k-points): 26 s on 4 vCPUs (Intel Xeon).", "Together these used 28 vCPU-minutes."]}}